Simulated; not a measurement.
{"formula": "ZrPd5Ga2", "space_group": "I4/mmm", "property": "orbital make-up of the electronic states", "method": {"name": "r²SCAN, with Löwdin's projections of the states", "program": "our DFT code", "known_error": "In our tests on 61 crystals, our DFT code and VASP agreed within 0.05 eV on a centre and 1 point on a share nine times in ten, but another choice of orbitals often changes a share by 10 to 60% of itself, and typically moves a centre by 0.1 eV, or by 0.3 for an early metal's d and 0.7 for a metal's p."}, "notes": ["Our DFT code projects the states on free atoms' orbitals, made orthogonal by Löwdin's method, and our own script averages over energy, so counts and shares are approximate.", "A shell's centre is the mean energy of the middle 80% of its filled states, over all its element's atoms, and its marks are the means around their 10% and 90% points. Its count includes its share of the bonds, so a formally empty shell has one too.", "Energies are from the Fermi level, and states are counted down to −12 eV, or −17 for Zr 4d, Ga 4s and Ga 4p. A shell may have gaps between its marks, so its centre is a mean and needn't be a level. Weight in a distant band can pull a mark far out, and the centre too.", "Densities of states are of both spins, and are converged to about 5%, except beside narrow peaks and in dips. Those at the Fermi level are averaged over about 0.1 eV, so beside a steep edge they take in its tail.", "The rest of the states lies in shells that aren't named, such as most elements' outer s, or in no orbital, as between the atoms. Most metals' empty p shells aren't projected on, so their neighbours' counts and shares take in part of that weight."], "values": {"filled_shells": {"Zr 4d": {"electrons_per_atom": 2.7, "centre_eV": -3.39, "lower_mark_eV": -5.5, "upper_mark_eV": -0.8}, "Pd 4d": {"electrons_per_atom": 9.3, "centre_eV": -3.76, "lower_mark_eV": -5.4, "upper_mark_eV": -2.0}, "Ga 4s": {"electrons_per_atom": 1.0, "centre_eV": -7.7, "lower_mark_eV": -10.4, "upper_mark_eV": -2.4}, "Ga 4p": {"electrons_per_atom": 2.2, "centre_eV": -4.42, "lower_mark_eV": -8.5, "upper_mark_eV": -0.9}}, "states_at_the_fermi_level_per_eV_per_atom": 0.31, "mean_states_per_eV_per_atom_in_ranges_from_the_fermi_level": {"−1.5 to 0 eV": 0.34, "−0.3 to 0 eV": 0.24, "0 to 0.3 eV": 0.31, "0 to 1.5 eV": 0.59}, "shares_at_the_fermi_level_percent": {"Pd 4d": 35, "Ga 4p": 29, "Zr 4d": 18, "Ga 4s": 3, "the rest": 14}, "states_at_the_fermi_level_per_eV_per_atom_of_its_element": {"Zr 4d": 0.44, "Pd 4d": 0.18, "Ga 4s": 0.039, "Ga 4p": 0.36}}, "structure": {"cell": {"a": 4.057, "c": 14.79}, "sites": [["Zr", "2a", 0, 0, 0], ["Pd", "2b", 0, 0, 0.5], ["Pd", "8g", 0, 0.5, 0.1356], ["Ga", "4e", 0, 0, 0.2543]], "relaxed_in": "r²SCAN", "starting_structure": "a calculated one, made by putting other elements into a structure from the Materials Project or the Crystallography Open Database and relaxing it with the learned potential PET-OMat"}, "ground_state": {"method": "r²SCAN", "program": "our DFT code", "energy_above_hull_meV_per_atom": 24, "magnetic_order": "none"}, "notes_on_the_results": {"notes": ["Within 1.5 eV of the Fermi level the density of states, per eV and atom and averaged over about 0.1 eV, is highest (1.05) at +1.40 eV. Within 1.5 eV of the Fermi level it is lowest (0.21) at −0.40 eV."]}, "run_times": {"this_property": ["Our DFT code, r²SCAN single point with density of states (8 atoms, 9×9×9 k-mesh, 17×17×17 k-mesh for the density of states): 20 s on 16 vCPUs (AMD EPYC)."]}}